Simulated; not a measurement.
{"fragment": "CHOH", "formula": "CH2O", "face": "D0₂₃-ZrAl₃(110)", "about": "Part of a network of reactions for the thermal atomic layer deposition of ZrAl3 on itself. The slab was cut from the crystal at rev-vdW-DF2's lattice (a = 4.007, c = 17.296 Å), and is 8.6 Å thick, with its lowest 57% of atoms held and Al outermost. In rev-vdW-DF2 it had the lowest surface energy of 26 endings of 5 low-index faces that aren't polar, each in its smallest cell, at chemical potentials midway between those of the film's equilibria with its two neighbouring solids. In rev-vdW-DF2's tests of this slab with Cl, CO and an adatom, a finer k-mesh than the energies' moved an energy of adsorption by up to 0.03 eV (1.9%), a wider cell (where the site was the same) by 0.01 eV (0.7%), and more held layers by 0.05 eV (3.6%), where the percentages are of those energies' mean size. The film is taken to be this form of the crystal, though it may grow in another, or be amorphous.", "method": "Plane-wave PAW DFT. rev-vdW-DF2 made the structures and vibrations, from starts that learned potentials proposed, and r²SCAN+rVV10, optB88-vdW and RPBE are single points on those structures. optB88-vdW is close kin to rev-vdW-DF2, so their agreement shows little, and RPBE has no dispersion, so it binds large fragments too weakly. A star marks what is adsorbed. Each fragment is alone in its cell on a clean face, where a film that grows is crowded and rough. Energies are electronic, with no zero-point energy unless they say so. The slab is Al66Zr18, with its lowest 48 atoms held, in a cell of 1.47 nm² by 25 Å, with a dipole correction. Its k-mesh is 2×2 shifted for structures and 3×3 shifted for energies, which are extrapolated from a Gaussian smearing of 0.2 eV. Each energy had a search for lower electronic states. rev-vdW-DF2's also tested for a magnet, and the other methods have spin only where it found one. Free molecules and solids were relaxed in rev-vdW-DF2 too, in cells and meshes of their own, and each method has one cutoff for them and the slab. Atoms count as bonded within 1.22 times the sum of their covalent radii plus 0.1 Å, and hollows of different stacking aren't told apart. Wavenumbers are with the slab held still, so by the reduced mass the stretch of a bond to one of its atoms is too low, by up to about half where that atom is much the lighter.", "search": "The learned potential PET-MAD relaxed 40 starts, which were made by docking it at random sites. It then tried 16 changes to the lowest. Another learned potential relaxed 96 more starts. DFT relaxed 5 of the proposed structures.", "known_errors": ["Against 9 binding energies of H, O and small molecules on Ru, Rh and Ir, derived from measurements, the mean absolute error was 0.33 eV (29% of the mean size) in rev-vdW-DF2, 0.49 (43%) in r²SCAN+rVV10, 0.33 (29%) in optB88-vdW and 0.29 (25%) in RPBE. In rev-vdW-DF2, all of them were too strong. RPBE's error is mostly that of NH₃ and two alkanes, which it binds too weakly or not at all. In rev-vdW-DF2, 7 differences between them of over 0.2 eV (0.61 on average) were 25% off, and 100% had the right sign. So rev-vdW-DF2 missed our pass mark (0.2 eV and 25%, with differences under 50% off and 85% right in sign). Trends between faces are barely tested. No measured case had a halogen, a precursor or a large ligand, or was on Mo or a compound.", "A random 75 early fragments were searched again, about three times as hard and from another seed. In rev-vdW-DF2 that found a state over 0.1 eV lower (3% of a mean formation energy) in 6 of them, by at most 0.8 eV. The larger ones among them had had about 50 to 65 starts on PET-MAD, where later ones have 112."], "formation_energy_eV": {"reaction": "CH4(g) + H2O(g) → CHOH* + 2 H2(g)", "rev-vdW-DF2": 1.61, "r²SCAN+rVV10": 1.82, "optB88-vdW": 1.53, "RPBE": 2.1, "range": "0.57 eV, 32% of their mean size (0.29 eV without RPBE)", "signs": "agree"}, "in_rev-vdW-DF2": {"bonded": "C to 2 Al", "bonds_to_the_slab_Å": {"C1–Al(s)": [2.03, 2.03]}, "own_bonds_Å": {"C1–H2": 1.1, "C1–O3": 1.43, "O3–H4": 0.98}, "bader_charge_e": -1.29, "bader_charges_e": {"C1": -0.8, "H2": 0.02, "O3": -1.03, "H4": 0.51}, "work_function_eV": {"clean": 4.21, "with_it": 4.55}, "largest_move_of_a_slab_atom_Å": 0.17, "wavenumbers_cm-1": "68 140 161 243 425 427 703 926 1120 1319 2945 3552", "poses_and_their_eV_above_it_on_the_structures_mesh": [["C to 2 Al", 0.0], ["C to 2 Al", 0.03], ["C to 2 Al and 1 Zr; O to 1 Al", 0.07], ["C to 2 Al and 1 Zr; O to 1 Al", 0.1], ["C to 2 Al and 1 Zr; O to 1 Zr", 0.18]], "structure_Å": "C1 0.00 0.00 1.49; H2 -0.64 0.63 2.13; O3 0.81 -0.80 2.36; H4 1.39 -1.35 1.80; Al(s) -1.13 -1.00 0.13; Al(s) 0.98 1.15 0.13"}, "run_times": ["a search for a fragment's poses with the learned potential PET-MAD (88 atoms): 199 s on 16 vCPUs (AMD EPYC).", "relaxations with a learned potential, and not DFT (88 atoms): 7 s on one shared H100.", "rev-vdW-DF2 relaxation of a slab, 6 runs (84 to 88 atoms): 34 to 118 s each on 16 vCPUs (AMD EPYC, Intel Xeon).", "rev-vdW-DF2 single point on a slab, with a search for lower electronic states, 4 runs (84 to 88 atoms): 63 to 272 s each on 16 vCPUs (AMD EPYC, Intel Xeon).", "r²SCAN+rVV10 single point on a slab, with a search for lower electronic states, 2 runs (84 to 88 atoms): 99 to 234 s each on 16 vCPUs (AMD EPYC, Intel Xeon).", "optB88-vdW single point on a slab, with a search for lower electronic states, 2 runs (84 to 88 atoms): 45 to 56 s each on 16 vCPUs (AMD EPYC).", "RPBE single point on a slab, with a search for lower electronic states, 2 runs (84 to 88 atoms): 31 to 47 s each on 16 vCPUs (AMD EPYC, Intel Xeon).", "rev-vdW-DF2 force constants of an adsorbate by finite differences in the DFT code (88 atoms): 330 s on 16 vCPUs (AMD EPYC)."]}